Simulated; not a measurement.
{"formula": "NdCrTeO6", "space_group": "P-31c", "property": "magnetic ordering temperature, exchange couplings and magnons", "method": {"name": "r²SCAN+U (U = 1 eV on Cr) fit to collinear orders' energies, with a classical Monte Carlo", "program": "Our DFT code and UppASD 6.0.2", "known_error": "On oxides and fluorides with a U it was mostly too low, and came within a quarter of the measured ordering temperature for 7 of 9 in our first test but only 1 of 11 in a second, where it gave 0.1 to 2 times the measured one, and it was far too high for a ferromagnetic iodide."}, "notes": ["These values belong to the calculated collinear order, which may well not be the real one, and another order would have others.", "The couplings are from the energies of collinear orders, with the relaxed crystal held. 10 runs were made, in cells of up to 36 atoms. The k-meshes have 24 to 48 points.", "The model leaves out anisotropy, which can hold a collinear order against a small gain.", "The Curie–Weiss temperature is much rougher than an ordering temperature, and can have the wrong sign where couplings compete.", "A coupling's neighbours are the number of such pairs that an atom of its first site has, on average.", "With the same couplings, quantum spins S would have mean-field and Curie–Weiss temperatures (S + 1)/S times as large as these classical ones.", "With a U the couplings and magnons may still be too strong. Classical spins order too low, which can hide that in the temperature.", "The values leave out spin–orbit coupling.", "The remaining notes are on the crystal's structure and ground state.", "Nd is calculated as trivalent, with its 4f electrons held in the core, so their moment and levels are left out. Its PAW file is pslibrary's, regenerated with an added f projector that was set by agreement with VASP.", "In our tests on oxides, the gap in r²SCAN with a U missed measured ones by 0.5 eV on average, and was about as often too wide as too narrow.", "The ground state's values with spin–orbit coupling are our DFT code's without it, plus the changes that VASP finds in r²SCAN+U, since our DFT code can't add it with our PAW files that hold 4f electrons in the core.", "r²SCAN+U can choose the wrong magnetic order, or give one to a crystal that really has none."], "caution": "Some of these results are doubtful; see the notes after them.", "values": {"neel_temperature_without_4f_moments_K": null, "mean_field_temperature_without_4f_moments_K": null, "curie_weiss_temperature_without_4f_moments_K": -28, "model_keeps_the_order": false, "magnon_bandwidth_meV": null, "mean_spins_with_what_they_induce_μB": {"Cr": 3.0}, "chief_couplings": [{"pair": "Cr–Cr", "distance_Å": 5.16, "neighbours": 6, "spins": "67% opposed", "J_meV": -1.21}, {"pair": "Cr–Cr", "distance_Å": 5.9, "neighbours": 6, "spins": "33% opposed", "J_meV": 0.03}, {"pair": "Cr–Cr", "distance_Å": 7.84, "neighbours": 6, "spins": "opposed", "J_meV": -0.01}]}, "structure": {"cell": {"a": 5.159, "c": 10.19}, "sites": [["Nd", "2b", 0, 0, 0], ["Cr", "2c", "1/3", "2/3", 0.25], ["Te", "2d", "2/3", "1/3", 0.25], ["O", "12i", 0.009, 0.373, 0.6443]], "relaxed_in": "r²SCAN+U (U = 1 eV on Cr)", "starting_structure": "a calculated one from the Materials Project"}, "ground_state": {"method": "r²SCAN+U", "program": "our DFT code", "energy_above_hull_meV_per_atom": 0, "magnetic_order_without_4f_moments": "antiferromagnetic"}, "notes_on_the_results": {"notes": ["They are fitted to E = −Σ J e·e over pairs of unit vectors, so a positive J favours parallel spins. There are 3 couplings, out to 7.8 Å, which take in those of longer bonds. The fit misses the energies by 0.00 meV per spin, where those energies span 4.9 meV per spin. The 4f spins of Nd are left out, since those electrons are held in the core. So these results are for the other spins alone. In the real crystal the 4f spins couple to those, which can change the order, its temperature and its magnons, most where the other spins' own couplings are weak.", "All of one atom's couplings add up to: Cr +2.51 meV. In such a sum each counts as positive where it favours this order. In the model, parallel spins lie 4.8 meV per spin above this order, with the structure held.", "Cooled in UppASD, the model ends in a spiral or canted state, 0.55 meV per spin below this order. That gain is 30.6% of the cooled state's energy. In that state the Cr–Cr pairs at 5.16 Å that are parallel in this order have a mean cosine of −0.50, and the Cr–Cr pairs at 5.16 Å that are opposed in this order have a mean cosine of −0.50.", "In a classical Monte Carlo (UppASD) the cooled state orders at 2.5 K, against 14 K in mean field. Since that state isn't the collinear order that was calculated, neither of its temperatures is given as a value. In two directions or three the order has next to no stiffness against a slow twist, since its couplings are weak there, or cancel. The Monte Carlo's figure then rests on what little holds the order together, and on the shape of the sample that was simulated, so it isn't given as a value. Whether and where the real crystal orders would also depend on quantum fluctuations and on the anisotropy, which is left out."]}, "run_times": {"this_property": ["Our DFT code, r²SCAN+U single point, 8 runs (36 atoms, spin-polarised): from 11 s (48 k-points) to 22 s (24 k-points) on 16 vCPUs (AMD EPYC), summing to 2.2 min.", "Our DFT code, r²SCAN+U single point, 2 runs (18 atoms, 48 k-points, spin-polarised): 14 to 20 s each on 4 vCPUs (AMD EPYC).", "UppASD, classical Heisenberg Monte Carlo temperature scan with the model's ground state (4 spins and 36 couplings per cell, supercells of some thousands of spins): 43 s on 16 vCPUs (AMD EPYC).", "Together these used 49 vCPU-minutes."]}}